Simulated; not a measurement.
{"formula": "Mg2Mn3O8", "space_group": "P6_3mc", "property": "band gap and magnetic moments under pressure", "method": {"name": "r²SCAN+U (U = 1.7 eV on Mn), from cells of slightly less and more volume with the shape and atoms relaxed, at 0 K", "program": "dft", "known_error": "In our tests of r²SCAN on nine mostly stiff crystals without moments, the gap's dE/d ln V was on average 1.0 eV from the measured one and its dE/dP 7 meV per GPa, though a soft crystal's error per GPa can be many times that, and those tests say nothing of a magnet's slopes."}, "notes": ["The remaining notes are on the crystal's structure and ground state.", "In our tests on oxides, the gap in r²SCAN with a U missed measured ones by 0.5 eV on average, and was about as often too wide as too narrow.", "r²SCAN+U can choose the wrong magnetic order, or give one to a crystal that really has none."], "values": {"gap_slope_with_pressure_meV_per_GPa": 19.7, "gap_slope_with_log_volume_eV": -2.99, "least_direct_gap_slope_with_log_volume_eV": -2.0, "log_moment_slope_with_log_volume": 0.35, "hydrostatic_bulk_modulus_GPa": 152}, "structure": {"cell": {"a": 5.751, "c": 9.254}, "sites": [["Mg", "2b", "1/3", "2/3", 0], ["Mg", "2b", "1/3", "2/3", 0.3952], ["Mn", "6c", 0.1638, 0.8362, 0.675], ["O", "2a", 0, 0, 0.0694], ["O", "2b", "1/3", "2/3", 0.7836], ["O", "6c", 0.159, 0.841, 0.277], ["O", "6c", 0.4816, 0.5184, 0.5573]], "relaxed_in": "r²SCAN+U (U = 1.7 eV on Mn)", "starting_structure": "a calculated one from the Materials Project"}, "ground_state": {"method": "r²SCAN+U", "program": "dft", "energy_above_hull_meV_per_atom": 21, "band_gap_eV": 1.81, "magnetic_order": "ferromagnetic"}, "notes_on_the_results": {"notes": ["With 2% less and more volume (steps of 0.02 in ln V), and the shape and atoms relaxed, in the same magnetic order, the pressure changes by +3.16 and −2.90 GPa, which is a bulk modulus of 152 GPa. Each 1% of volume changes a by 0.22% and c by 0.55%.", "The r²SCAN+U gap changes by +61 meV when squeezed and by −59 meV when stretched, so dE/d ln V is −2.99 eV and dE/dP is 19.7 meV per GPa.", "The least direct gap changes by +40 meV when squeezed and by −40 meV when stretched, so its dE/d ln V is −2.00 eV and its dE/dP is 13.2 meV per GPa.", "The integral of the spin density's size, which is 0.76 μB per atom, changes by −0.69% when squeezed and by +0.73% when stretched, so d ln m/d ln V is 0.35. The net moment doesn't change.", "The remaining notes are on the crystal's structure and ground state.", "The crystal lies 21 meV per atom above another structure of this formula, one built by analogy with a form of Ca₂Pt₃O₈, in space group R-3m."]}, "run_times": {"this_property": ["r²SCAN+U relaxation in a fixed cell, 5 runs (26 atoms, 196 k-points, spin-polarised): from 44 s (1 step) to 89 s (4 steps) on 16 vCPUs (Intel Xeon), summing to 5.5 min.", "r²SCAN+U single point with band energies, 3 runs (26 atoms, 196 k-points, spin-polarised): from 15 s (bands at 35 k-points) to 50 s (bands at 31 k-points) on 16 vCPUs, summing to 95 s.", "Together these used 1.9 vCPU-hours."]}}